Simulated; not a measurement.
{"formula": "Ba4Ru3O10", "space_group": "Cmce", "property": "surface energy and band edges", "of": {"face": "(0 1 0)", "termination": "O, with Ba at 0.09 Å and RuO at 1.92 Å beneath it as cut"}, "method": {"name": "r²SCAN on a slab, with HSE06 for the band edges that are marked so", "program": "dft", "known_error": "Magnets with a gap are untested, and on ten faces of other crystals ionisation energies were on average 0.8 eV too low in r²SCAN and 0.4 eV off in HSE06, and up to 1.7 and 1.1 too low."}, "notes": ["The slab was started in the crystal's magnetic order, and no other was tried at the face.", "The moments are sizes, for each element's outermost atoms, however deep those lie. Each is within a sphere whose radius is about 0.4 of its atom's shortest bond, so a change in that bond at the face changes the value by that alone.", "The cut isn't flat, but goes round some atoms.", "The cut breaks 21.1 Ba–O (2.61 to 2.88 Å) bonds per nm², for the two new faces together.", "The slab's atoms weren't shaken in DFT, so any distortion that orders the orbitals at the face may have been missed. In our tests with a U on six faces whose ions have a choice of orbitals, shaking lowered two surface energies, by 12 and 23%.", "The slab is bare and stoichiometric. A learned potential (PET-OMat) chose its cut and starting positions, from which r²SCAN relaxed it, with its middle held. A reconstruction may have been missed.", "The remaining notes are on the crystal's structure and ground state.", "r²SCAN can choose the wrong magnetic order, or give one to a crystal that really has none."], "caution": "The crystal's structure or ground state is in some doubt; see the notes after the results.", "values": {"surface_energy_J_per_m2": 0.71, "ionisation_energy_eV": 2.43, "electron_affinity_eV": 1.99, "ionisation_energy_hse06_eV": 3.24, "electron_affinity_hse06_eV": 1.65, "gap_at_face_eV": 0.44, "tensile_surface_stress_averaged_over_directions_N_per_m": 0.8, "outer_atoms_move_out_from_slab_middle_A": {"O": -0.01}, "moment_within_spheres_of_topmost_atoms_μB": {"Ru": 1.06}, "their_moment_within_spheres_in_the_crystal_μB": {"Ru": 1.08}}, "structure": {"cell": {"a": 5.779, "b": 13.271, "c": 13.104}, "sites": [["Ba", "8f", 0, 0.0352, 0.3619], ["Ba", "8f", 0, 0.2385, 0.111], ["Ru", "4a", 0, 0, 0], ["Ru", "8f", 0, 0.1241, 0.8509], ["O", "8e", 0.25, 0.3776, 0.25], ["O", "8f", 0, 0.0338, 0.1533], ["O", "8f", 0, 0.2319, 0.3537], ["O", "16g", 0.2295, 0.1114, 0.9638]], "relaxed_in": "r²SCAN", "starting_structure": "a calculated one from the Materials Project", "slab": {"atoms": 102, "thickness_A": 19.9, "surface_cell": {"a": 5.78, "b": 13.1, "gamma": 90.0}}}, "ground_state": {"method": "r²SCAN", "program": "dft", "energy_above_hull_meV_per_atom": 0, "magnetic_order": "antiferromagnetic"}, "notes_on_the_results": {"notes": ["The remaining notes are on the crystal's structure and ground state.", "Without a U, the gap in r²SCAN of a compound with moments on an open d shell can be several times too narrow.", "The ground state leaves out spin–orbit coupling, which is strong on Ru, and can change or remove the moments, and with them the order and any gap."]}, "run_times": {"this_property": ["The learned potential PET-OMat, first guess at the structure, which DFT may not use (34 atoms): 13 s on 4 vCPUs (AMD EPYC).", "The learned potential PET-OMat, screening and relaxations of candidate slabs, 4 runs: from 61 s (at most 96 atoms, 1 face) to 5.8 min (at most 200 atoms, 10 faces) on 16 vCPUs, summing to 11 min.", "r²SCAN relaxation in a fixed cell, 5 runs (spin-polarised, cell with vacuum): from 11 min (34 atoms, 16 k-points, 8 steps) to 83 min (102 atoms, 8 k-points, 10 steps) on 16 vCPUs (AMD EPYC), summing to 3.5 h.", "r²SCAN relaxation in a fixed cell (68 atoms, 8 k-points, spin-polarised, cell with vacuum, 12 steps): 1.8 h on 32 vCPUs (AMD EPYC).", "r²SCAN single point, 12 runs (spin-polarised): from 82 s (34 atoms, 9 k-points, cell with vacuum) to 22 min (102 atoms, 10 k-points, cell with vacuum) on 16 vCPUs, summing to 81 min.", "r²SCAN single point (102 atoms, 10 k-points, spin-polarised, cell with vacuum): 2.0 h on 32 vCPUs (Intel Xeon).", "r²SCAN single point with band energies, 5 runs (spin-polarised): from 33 s (34 atoms, 24 k-points, bands at 1 k-point) to 46 min (102 atoms, 10 k-points, bands at 22 k-points, cell with vacuum) on 16 vCPUs, summing to 1.7 h.", "HSE06 single point with band energies (34 atoms, 24 k-points, bands at 4 k-points, spin-polarised): 11 min on 32 vCPUs (Intel Xeon).", "HSE06 single point, 2 runs (68 atoms, 6 k-points, spin-polarised, cell with vacuum): 1.9 to 2.2 h each on 32 vCPUs (AMD EPYC).", "HSE06 single point (34 atoms, 9 k-points, spin-polarised, cell with vacuum): 34 min on 16 vCPUs (AMD EPYC).", "r²SCAN single point, with its SCF unconverged (102 atoms, 10 k-points, spin-polarised, cell with vacuum): 58 min on 16 vCPUs (AMD EPYC).", "r²SCAN relaxation in a fixed cell, with its SCF unconverged (68 atoms, 8 k-points, spin-polarised, cell with vacuum): 16 min on 16 vCPUs (AMD EPYC).", "Together these used 395 vCPU-hours.", "These runs were for 3 cuts of its faces together."]}}